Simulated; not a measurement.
{"formula": "ScAlO3", "space_group": "Pnma", "property": "point defect", "of": {"defect": "Sc vacancy"}, "method": {"name": "HSE06 supercell at one k-point, with the atoms held where r²SCAN left them after a search in PBEsol, and corrected for its size", "program": "VASP 6.6.1, with our DFT code for the band gap and the permittivities, and pydefect 0.10.1 for the correction", "known_error": "This sort of defect wasn't checked systematically, but donors' levels deeper than 0.1 eV were 0.3 eV from measured ones on average, and anion vacancies' 0.5 eV; it binds localised holes less deeply than our study in r²SCAN, by up to 2 eV in the widest gaps."}, "notes": ["Charges from +3 to −3 were calculated, in a supercell of 80 atoms whose images lie 9.9 Å apart. There, at one mean-value k-point, away from Γ, VASP relaxed 53 defect structures with PBEsol, and then, with r²SCAN, the best at each charge that the defect held. A relaxation stops, often at its first step in the second functional, once it is predicted to gain under 4 meV more in the first or 8 meV in the second, and that gain is counted. One that runs out of steps may have up to 50 meV left. The size correction (after Kumagai and Oba) uses a static permittivity of 16 to 20 by axis.", "Only the nearest neighbours are listed, so longer bonds may be left out.", "The remaining notes are on the crystal's structure and ground state.", "The gap in r²SCAN is typically 20 to 30% too narrow, by our tests."], "caution": "Some of these results are doubtful; see the notes after them.", "structure": {"cell": {"a": 5.223, "b": 7.211, "c": 4.929}, "sites": [["Sc", "4c", 0.0695, 0.25, 0.4784], ["Al", "4a", 0, 0, 0], ["O", "4c", 0.4555, 0.25, 0.6208], ["O", "8d", 0.1947, 0.5617, 0.6915]], "relaxed_in": "r²SCAN", "starting_structure": "a measured one from the Crystallography Open Database"}, "values": {"host_band_gap_eV": 6.57, "stable_charges": null, "transition_levels": [{"charges": "+2/+1", "above_valence_band_eV": null, "below_conduction_band_eV": null}, {"charges": "+1/-2", "above_valence_band_eV": null, "below_conduction_band_eV": null}, {"charges": "-2/-3", "above_valence_band_eV": 1.7, "below_conduction_band_eV": 4.87}]}, "ground_state": {"method": "r²SCAN", "program": "our DFT code", "energy_above_hull_meV_per_atom": 15, "magnetic_order": "none"}, "notes_on_the_results": {"notes": ["VASP then ran HSE06 on five of the defect's structures and on the perfect cell, with the atoms held. Those are the states that were stable in r²SCAN or might become so, and the hybrid hasn't tested any other charge. The valence-band top is the perfect cell's highest level, moved by r²SCAN's step from its k-point to the true top, and the gap of 6.6 eV is HSE06's by our DFT code.", "As the Fermi level rises through the gap, the defect's charge seems to go from +2 to +1, then −2, then −3. (+2/+1) isn't settled, and came out 0.54 eV above the valence-band top and 6.03 eV below the conduction-band bottom. (+1/−2) isn't settled: at a charge of 0, a further hole may well be held like the one before it, but this method can't show by how much. The charge of +1 may not be stable at all, since the state at a charge of −1 may lie lower. (−2/−3) lies 1.70 eV above the valence-band top and 4.87 eV below the conduction-band bottom.", "Counting from the valence-band top, the study from r²SCAN's energies, in the same gap, has (+2/+1) at 0.67 eV; (+1/−2) unsettled at 1.32 eV; (−2/−3) at 2.22 eV. That study's energy at a charge of −2 isn't plain r²SCAN's, whose self-interaction tends to spread a carrier. The trapped hole's energy is taken from its orbital, as calculated in the same structure without that carrier. Not all of that study's levels are settled.", "At a charge of −3, its 6 nearest O (at first 2.06 to 2.31 Å away) move about 0.15 Å outwards. At a charge of −2, with one unpaired electron and 70% of the atoms' spin on one O, its 6 nearest O (at first 2.06 to 2.31 Å away) move about 0.15 Å outwards. At a charge of +1, one O atom nearby moves 2.2 Å, into the empty site, and then has 2 O at 1.47 Å. At a charge of +2, with one unpaired electron and 77% of the atoms' spin on one O, one O atom nearby moves 2.2 Å, into the empty site, and then has 2 O at 1.47 Å.", "At a charge of +2, HSE06 leaves a force of 1.0 eV/Å, net of any in the perfect cell, on an atom, so that state might gain up to some tenths of an eV by relaxing. With self-interaction taken out, the study in r²SCAN traps a hole 2.22 eV from the valence-band top, at a charge of −2. Methods can differ by half an eV or more on such a carrier, even on one structure.", "At a charge of −1 at least one starting structure didn't settle, or rearranged the whole cell, and is left out. At a charge of −1 or above, the vacancy's holes can bond the anions around it in many ways. So further starting structures brought those anions together, or moved one towards the empty site. The most promising new structures, if any, were also relaxed in r²SCAN, and count where it finds them clearly lower. A still lower one isn't ruled out.", "These further numbers aren't settled. By HSE06's own states, at +2, +1, −2 and −3, (+1/−2) lies 1.61 eV above the valence-band top.", "HSE06 often makes so wide a gap too narrow, by a few tenths of an eV or, in the widest, by over 2 eV, so levels may lie further from one edge or both than is given, and one just inside the true gap may be missed."]}, "run_times": {"this_property": ["Our DFT code, r²SCAN single point (20 atoms, 72 k-points): 7 s on 4 vCPUs (AMD EPYC).", "Our DFT code, HSE06 single point with band energies (20 atoms, 36 k-points, bands at 4 k-points): 47 s on 16 vCPUs (AMD EPYC).", "Our DFT code, r²SCAN single point with band energies (20 atoms, 96 k-points, bands at 4 k-points): 13 s on 4 vCPUs (AMD EPYC).", "Our DFT code, r²SCAN DFPT Γ-point phonons, permittivity and Born charges with their ground state (20 atoms, 72 k-points, further k-points of its own for the field's response): 28 s on 16 vCPUs (AMD EPYC).", "pydefect, finite-size charge corrections, 71 runs: 1 to 5 s each on 4 vCPUs, summing to 2.8 min.", "Its runs, timed or not, include those on the perfect crystal, and the semilocal search for the defect's structures."]}}